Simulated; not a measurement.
{"material": "AlN with In on 25% of the cation sites, with the dopants filling whole columns along c, stress-free", "series": ["AlN with 12 In on cation sites, in a cell of 48 formula units, stress-free: the dopants' arrangement changes", "AlN with 12 X on cation sites, in a cell of 48 formula units, with the dopants filling whole columns along c, stress-free: the element X changes", "AlN with n In on cation sites, in a cell of 48 formula units, with the dopants filling whole columns along c, stress-free: the number n changes"], "method": "Plane-wave PAW DFT in our DFT code, with static nuclei, in a neutral periodic cell of 48 formula units, Al36In12N48. Structures were searched with the learned potential PET-MAD, which also proposed the steps, and relaxed on r²SCAN+rVV10's forces at the k-point (¼, ¼, ¼). Values in r²SCAN, PBEsol and LDA are each relaxed again in that functional, on its own lattice, and HSE06's are single points on the r²SCAN+rVV10 structures. Energies, gaps and charges are taken on four k-points that include Γ, after a search for lower electronic states, which also tries spin in the main method, and in the others if the gap is narrow. A gap is between the last filled and the first empty level there, a defect's included. The smooth cutoff is centred at 570 eV, or 510 eV in HSE06. The cell's size and c/a are free, and it keeps its hexagonal or cubic shape. Coordinations are Hoppe's effective ones, with their weighted bond lengths. The layered structure is the wurtzite's own cell, relaxed with each column's mean buckling held at zero, so it needn't be a minimum. Rock salt and zinc blende have a quasi-random arrangement of their own. Two cells' levels are lined up by the mean electrostatic potential at their N atoms. There is no vibrational, surface or interface energy.", "known_errors": ["The checks against measurements give mean differences, for r²SCAN+rVV10 unless another method is named. Our marks were set beforehand. A value's is in brackets, and changes between compositions or stresses have to be within 50% of their size, with 80% going the right way.", "The lattice constant a, against AlScN and GaScN films: 0.8% off on 13 values (mark 1%); the changes are 31% off; 9 of 9 go the right way. This met our marks.", "The ratio c/a, against AlScN, AlBN, GaScN and ZnMgO films: 0.9% off on 20 values (mark 1.5%); the changes are 33% off; 12 of 12 go the right way. This met our marks.", "The HSE06 gap, against AlScN, AlBN, AlYN and ZnMgO films: 12% off on 13 values (mark 10%); the changes are 39% off; 7 of 8 go the right way. This missed our marks.", "The dopant's share past which rock salt is lower than wurtzite, against where it first appears in films: 33% off on 4 values (mark 25%). This missed our marks. It's 49% against 35 to 40% in AlScN, 37% against 58% in ZnMgO, and 19% against 30% in AlCrN.", "Other dopants weren't checked, nor the effects of vacancies or strain.", "VASP's r²SCAN+rVV10 differs by 1% on 7 energies (of 339 meV per formula unit on average).", "In undoped crystals, on 33 energies (of 350 meV per formula unit on average), the differences from the RPA are 3% for r²SCAN+rVV10, 5% for r²SCAN, 9% for PBEsol, 6% for LDA and 4% for HSE06.", "A doped cell's stress-free phases are searched twice, the second time harder. So a lower form may remain.", "Another quasi-random arrangement of the dopants changed 36 energies between phases by 5% on average, and 27 meV per formula unit at most."], "energy_over_the_wurtzite_phase_meV_per_formula_unit": {"layered hexagonal (held flat)": {"r²SCAN+rVV10": 359.2, "r²SCAN": 368.4, "PBEsol": 325.9, "LDA": 332.9, "HSE06": 360.9, "methods_agree_on_the_sign": "yes"}, "rock salt": {"r²SCAN+rVV10": 518.2, "r²SCAN": 563.8, "PBEsol": 445.3, "LDA": 445.0, "HSE06": 537.3, "methods_agree_on_the_sign": "yes"}, "zinc blende": {"r²SCAN+rVV10": 37.1, "r²SCAN": 37.5, "PBEsol": 31.5, "LDA": 30.8, "HSE06": 41.1, "methods_agree_on_the_sign": "yes"}}, "lowest_of_these": {"r²SCAN+rVV10": "wurtzite", "r²SCAN": "wurtzite", "PBEsol": "wurtzite", "LDA": "wurtzite", "HSE06": "wurtzite"}, "changes": {"from": "AlN with In on 25% of the cation sites, stress-free", "the wurtzite phase's own energy, in meV per formula unit": {"r²SCAN+rVV10": -2.6, "r²SCAN": -2.6, "PBEsol": -1.8, "LDA": -1.7, "HSE06": -2.7, "methods_agree_on_the_sign": "too close to tell"}, "the layered hexagonal (held flat) phase's energy over the wurtzite phase's, in meV per formula unit": {"r²SCAN+rVV10": 27.8, "r²SCAN": 27.8, "PBEsol": 25.6, "LDA": 26.8, "HSE06": 27.5, "methods_agree_on_the_sign": "yes"}, "the rock salt phase's energy over the wurtzite phase's, in meV per formula unit": {"r²SCAN+rVV10": 2.6, "r²SCAN": 2.6, "PBEsol": 1.8, "LDA": 1.8, "HSE06": 2.7, "methods_agree_on_the_sign": "too close to tell"}, "the zinc blende phase's energy over the wurtzite phase's, in meV per formula unit": {"r²SCAN+rVV10": 2.6, "r²SCAN": 2.5, "PBEsol": 1.8, "LDA": 1.8, "HSE06": 2.6, "methods_agree_on_the_sign": "too close to tell"}, "the wurtzite phase's gap, in eV": {"r²SCAN+rVV10": -0.11, "r²SCAN": -0.11, "PBEsol": -0.11, "LDA": -0.12, "HSE06": -0.11, "methods_agree_on_the_sign": "yes"}, "the wurtzite phase's last filled and first empty levels, in eV": {"HSE06": [0.1, -0.01]}}, "phases": {"wurtzite": {"search": "PET-MAD relaxed 51 starts, of which 51 kept this phase, and r²SCAN+rVV10 refined 2.", "r²SCAN+rVV10": {"a_A": 3.209, "c_A": 5.153, "c_over_a": 1.606, "mean_u": 0.3811, "least_and_most_buckling_of_a_column_A": [0.39, 0.74], "volume_per_cation_site_A3": 22.98, "by_element": {"Al": {"coordination": 4.0, "bond_A": 1.904, "bader_charge_e": 2.49}, "In": {"coordination": 4.0, "bond_A": 2.124, "bader_charge_e": 1.56}, "N": {"coordination": 3.7, "bond_A": 1.933, "bader_charge_e": -2.26}}}, "r²SCAN": {"a_A": 3.214, "c_A": 5.162}, "PBEsol": {"a_A": 3.214, "c_A": 5.166}, "LDA": {"a_A": 3.188, "c_A": 5.126}, "gap_eV": {"r²SCAN+rVV10": 2.81, "r²SCAN": 2.82, "PBEsol": 2.29, "LDA": 2.47, "HSE06": 3.59}}, "layered hexagonal (held flat)": {"r²SCAN+rVV10": {"a_A": 3.388, "c_A": 4.427, "c_over_a": 1.307, "mean_u": 0.5, "least_and_most_buckling_of_a_column_A": [0.0, 0.0], "volume_per_cation_site_A3": 22.0, "by_element": {"Al": {"coordination": 4.1, "bond_A": 1.95, "bader_charge_e": 2.51}, "In": {"coordination": 4.9, "bond_A": 2.153, "bader_charge_e": 1.66}, "N": {"coordination": 4.1, "bond_A": 1.99, "bader_charge_e": -2.3}}}, "r²SCAN": {"a_A": 3.392, "c_A": 4.438}, "PBEsol": {"a_A": 3.397, "c_A": 4.43}, "LDA": {"a_A": 3.371, "c_A": 4.389}, "gap_eV": {"r²SCAN+rVV10": 2.14, "r²SCAN": 2.14, "PBEsol": 1.66, "LDA": 1.86, "HSE06": 2.88}, "last_filled_and_first_empty_levels'_shifts_from_the_wurtzite_phase_eV": {"HSE06": [0.9, 0.19]}}, "rock salt": {"search": "PET-MAD relaxed 51 starts, of which 51 kept this phase, and r²SCAN+rVV10 refined 2.", "r²SCAN+rVV10": {"a_A": 4.221, "volume_per_cation_site_A3": 18.81, "by_element": {"Al": {"coordination": 5.7, "bond_A": 2.059, "bader_charge_e": 2.53}, "In": {"coordination": 5.9, "bond_A": 2.209, "bader_charge_e": 1.73}, "N": {"coordination": 5.6, "bond_A": 2.087, "bader_charge_e": -2.33}}}, "r²SCAN": {"a_A": 4.228}, "PBEsol": {"a_A": 4.229}, "LDA": {"a_A": 4.194}, "gap_eV": {"r²SCAN+rVV10": 3.71, "r²SCAN": 3.68, "PBEsol": 2.93, "LDA": 2.99, "HSE06": 4.37}, "last_filled_and_first_empty_levels'_shifts_from_the_wurtzite_phase_eV": {"HSE06": [0.48, 1.26]}}, "zinc blende": {"search": "PET-MAD relaxed 51 starts, of which 51 kept this phase, and r²SCAN+rVV10 refined 2.", "r²SCAN+rVV10": {"a_A": 4.514, "volume_per_cation_site_A3": 23.0, "by_element": {"Al": {"coordination": 4.0, "bond_A": 1.904, "bader_charge_e": 2.49}, "In": {"coordination": 4.0, "bond_A": 2.124, "bader_charge_e": 1.52}, "N": {"coordination": 3.7, "bond_A": 1.933, "bader_charge_e": -2.25}}}, "r²SCAN": {"a_A": 4.522}, "PBEsol": {"a_A": 4.523}, "LDA": {"a_A": 4.486}, "gap_eV": {"r²SCAN+rVV10": 2.72, "r²SCAN": 2.72, "PBEsol": 2.21, "LDA": 2.4, "HSE06": 3.48}, "last_filled_and_first_empty_levels'_shifts_from_the_wurtzite_phase_eV": {"HSE06": [-0.08, -0.2]}}}, "r²SCAN+rVV10_structure_of_the_wurtzite_phase": {"cell_A": [[9.628, 0.0, 0.0], [0.0, 11.117, 0.0], [0.0, 0.0, 10.305]], "fractional_positions": {"Al": "0.9941 0.0007 0.9983; 0.1590 0.2498 0.9980; 0.0004 0.1621 0.2479; 0.1586 0.4120 0.2506; 0.9941 0.0007 0.4983; 0.1590 0.2498 0.4980; 0.0004 0.1621 0.7479; 0.1586 0.4120 0.7506; 0.9984 0.5027 0.0008; 0.1560 0.7552 0.0003; 0.0025 0.6722 0.2484; 0.1571 0.9204 0.2498; 0.9984 0.5027 0.5008; 0.1560 0.7552 0.5003; 0.0025 0.6722 0.7484; 0.1571 0.9204 0.7498; 0.5052 0.2416 0.0004; 0.3277 0.1666 0.2500; 0.5052 0.2416 0.5004; 0.3277 0.1666 0.7500; 0.5053 0.7576 0.0024; 0.5035 0.9255 0.2504; 0.5053 0.7576 0.5024; 0.5035 0.9255 0.7504; 0.6736 0.9981 0.9983; 0.8331 0.2436 0.9999; 0.6693 0.1549 0.2483; 0.6736 0.9981 0.4983; 0.8331 0.2436 0.4999; 0.6693 0.1549 0.7482; 0.6729 0.4997 0.0057; 0.8389 0.7536 0.0004; 0.8385 0.9204 0.2476; 0.6729 0.4997 0.5057; 0.8389 0.7536 0.5004; 0.8385 0.9204 0.7476", "In": "0.3311 0.0001 0.9986; 0.5033 0.4012 0.2518; 0.3311 0.0001 0.4986; 0.5033 0.4012 0.7518; 0.3288 0.4974 0.9983; 0.3277 0.6765 0.2491; 0.3288 0.4974 0.4983; 0.3277 0.6765 0.7491; 0.8433 0.4107 0.2519; 0.8433 0.4107 0.7519; 0.6715 0.6775 0.2527; 0.6715 0.6775 0.7527", "N": "0.9995 0.0033 0.1853; 0.1620 0.2483 0.1863; 0.9981 0.1638 0.4361; 0.1440 0.4083 0.4338; 0.9995 0.0033 0.6853; 0.1620 0.2483 0.6863; 0.9981 0.1638 0.9361; 0.1440 0.4083 0.9338; 0.0166 0.5120 0.1837; 0.1485 0.7644 0.1827; 0.9983 0.6656 0.4355; 0.1459 0.9127 0.4334; 0.0166 0.5120 0.6837; 0.1485 0.7644 0.6827; 0.9983 0.6656 0.9355; 0.1459 0.9127 0.9334; 0.3278 0.0004 0.2105; 0.5008 0.2211 0.1833; 0.3308 0.1856 0.4343; 0.5193 0.4059 0.4587; 0.3278 0.0004 0.7105; 0.5008 0.2211 0.6833; 0.3308 0.1856 0.9343; 0.5193 0.4059 0.9587; 0.3192 0.4909 0.2062; 0.4998 0.7727 0.1813; 0.3318 0.6873 0.4577; 0.5182 0.9146 0.4332; 0.3192 0.4909 0.7062; 0.4998 0.7727 0.6813; 0.3318 0.6873 0.9577; 0.5182 0.9146 0.9332; 0.6717 0.9957 0.1858; 0.8330 0.2295 0.1845; 0.6694 0.1618 0.4358; 0.8355 0.4130 0.4608; 0.6717 0.9957 0.6858; 0.8330 0.2295 0.6845; 0.6694 0.1618 0.9358; 0.8355 0.4130 0.9608; 0.6692 0.5020 0.1840; 0.8528 0.7623 0.1836; 0.6698 0.6675 0.4607; 0.8344 0.9165 0.4358; 0.6692 0.5020 0.6840; 0.8528 0.7623 0.6836; 0.6698 0.6675 0.9607; 0.8344 0.9165 0.9358"}}, "run_times": ["one phase's search with PET-MAD, and its r²SCAN+rVV10 relaxations in our DFT code, 4 runs (96 atoms): 110 to 236 s each on 8 vCPUs (AMD EPYC).", "one phase's search with PET-MAD, and its r²SCAN+rVV10 relaxations in our DFT code, 2 runs (96 atoms): 173 to 258 s each on 4 vCPUs (AMD EPYC).", "one route's r²SCAN+rVV10 relaxations and elastic bands in our DFT code, with starts and steps from PET-MAD (96 atoms): 577 s on 8 vCPUs (Intel Xeon).", "r²SCAN+rVV10 single points in our DFT code, with a search for lower electronic states and Bader charges (96 atoms): 872 s on 8 vCPUs (Intel Xeon).", "the phases, bands and saddle relaxed again in r²SCAN, in our DFT code, with steps from PET-MAD (96 atoms): 527 s on 8 vCPUs (Intel Xeon).", "r²SCAN single points in our DFT code, with a search for lower electronic states (96 atoms): 138 s on 8 vCPUs (Intel Xeon).", "the phases, bands and saddle relaxed again in PBEsol, in our DFT code, with steps from PET-MAD (96 atoms): 685 s on 8 vCPUs (Intel Xeon).", "PBEsol single points in our DFT code, with a search for lower electronic states (96 atoms): 97 s on 8 vCPUs (Intel Xeon).", "the phases, bands and saddle relaxed again in LDA, in our DFT code, with steps from PET-MAD (96 atoms): 413 s on 8 vCPUs (Intel Xeon).", "LDA single points in our DFT code, with a search for lower electronic states (96 atoms): 83 s on 8 vCPUs (Intel Xeon).", "HSE06 single points in our DFT code, with a search for lower electronic states (96 atoms): 1,528 s on 16 vCPUs (Intel Xeon)."]}